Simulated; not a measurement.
{"formula": "Cu3Co(PO4)4", "space_group": "Pm", "property": "refractive index and optical absorption", "method": {"name": "r²SCAN+U by independent particles, moved to HSE06's gap, without excitons, local fields, phonons or spin–orbit coupling", "program": "dft"}, "notes": ["HSE06 can hold up moments and open a false gap in a compound that is really a metal, as many with one d electron or a mixed valence are.", "The remaining notes are on the crystal's structure and ground state.", "r²SCAN binds monovalent Cu in oxides too weakly against divalent Cu and the metal, by about 0.1 eV for each Cu atom in our test against measurement. So it makes Cu₂O unstable against CuO and Cu, though the real one is stable.", "In our tests on oxides, the gap in r²SCAN with a U missed measured ones by 0.5 eV on average, and was about as often too wide as too narrow.", "r²SCAN+U can choose the wrong magnetic order, or give one to a crystal that really has none."], "caution": "Some of these results are doubtful; see the notes after them.", "values": {"refractive_index_at_589_nm": null, "onset_of_direct_absorption_at_1_per_μm_eV": null}, "structure": {"cell": {"a": 5.023, "b": 5.906, "c": 9.932, "beta": 93.37}, "sites": [["Cu", "1a", 0, 0, 0], ["Cu", "1a", 0.2311, 0, 0.5], ["Cu", "1b", 0.5038, 0.5, 0.8791], ["Co", "1b", 0.8253, 0.5, 0.3939], ["P", "1a", 0.42, 0, 0.8046], ["P", "1a", 0.805, 0, 0.2919], ["P", "1b", 0.327, 0.5, 0.5799], ["P", "1b", 0.9561, 0.5, 0.0812], ["O", "1a", 0.1094, 0, 0.326], ["O", "1a", 0.1221, 0, 0.8288], ["O", "1a", 0.4481, 0, 0.6509], ["O", "1a", 0.7739, 0, 0.1375], ["O", "1b", 0.0188, 0.5, 0.2328], ["O", "1b", 0.2736, 0.5, 0.7303], ["O", "1b", 0.62, 0.5, 0.5586], ["O", "1b", 0.6516, 0.5, 0.0527], ["O", "2c", 0.0922, 0.2992, 0.0132], ["O", "2c", 0.1585, 0.3066, 0.5067], ["O", "2c", 0.5775, 0.1986, 0.87], ["O", "2c", 0.6733, 0.2095, 0.3523]], "relaxed_in": "r²SCAN+U (U = 2.3 eV on Co)", "starting_structure": "a calculated one from the Materials Project"}, "ground_state": {"method": "r²SCAN+U", "program": "dft", "energy_above_hull_meV_per_atom": 87, "magnetic_order": "antiferromagnetic", "kind_of_order_is_decided_in_this_method": false}, "notes_on_the_results": {"notes": ["The unshifted direct gap is under 0.15 eV. The dipoles grow as one over that gap, and a shift doesn't shrink them, so the absorption near the edge can be far too high. So none of the figures in these notes is given as a value.", "Optical spectrum by independent particles, in the DFT code with r²SCAN+U, without excitons, local fields, phonons or spin–orbit coupling. Every transition is moved up by 1.20 eV, which makes the least direct gap 1.27 eV, as in HSE06. That is also its band gap.", "The transition across r²SCAN+U's least direct gap is weak: its Kane energy 2|p|²/m is 0.02 eV, as a mean over polarisations. No transition at that point up to 3.0 eV higher has a mean Kane energy of 1 eV. But absorption is strong just above that gap, from transitions at other k-points, so this one doesn't describe the edge, which is given no Kane energy.", "Averaged over polarisations, absorption reaches 1 per μm (10⁴ cm⁻¹) at 1.27 eV, which is at the band gap of 1.26 eV, and 10 per μm at 1.27 eV. At 589 nm (2.10 eV) it is 10 per μm.", "Some polarisation reaches 1 per μm at 1.27 eV, and at 1.97 eV all of them do, a spread of 0.70 eV. The first polarisation lies along b and the last at 11° from a, 90° apart.", "Up to 8 eV, the mean ε₂ has a peak of 6.1 at 3.1 eV.", "With the ions held, the mean permittivity is 5.96 in the static limit, for a long-wave index of 2.44 and a birefringence of 1.059. At 589 nm the mean refractive index is 2.92 (2.07 at 13° from a, 3.15 at 17° from c and 3.38 along b), with a birefringence of 1.316. That photon's energy lies above the direct gap, so the index there is the real part of a complex one, and can change fast with the wavelength. The mean index doesn't rise from 656 nm to 486, where it is 2.52 and 2.43, so it has no Abbe number.", "Sunlight (AM1.5G) offers 37.1 mA/cm² above the band gap of 1.26 eV, of which a film 500 nm thick on a mirror, with no reflection at its front, absorbs 35.9. With only the radiative loss of a perfect absorber with that gap, the film's efficiency would be 31.9%.", "The shift exceeds the gap that it corrects, so the strength of the absorption near the edge is uncertain. In a magnet one shift for all transitions is crude, and those within an ion's own shell, which colour many such crystals, are missing."], "on_the_method": {"known_error": "Our tests don't cover a spectrum that fails its checks."}}, "run_times": {"this_property": ["HSE06 single point with band energies (48 atoms, 18 k-points, bands at 4 k-points, spin-polarised): 2.7 min on 32 vCPUs (AMD EPYC).", "r²SCAN+U single point with independent-particle optics, 2 runs (48 atoms, 180 k-points, spin-polarised): 6.3 min (1 k-point for the optics, 64 empty bands) and 3.1 h (142 empty bands) on 16 vCPUs (AMD EPYC).", "Together these used 53 vCPU-hours."]}}